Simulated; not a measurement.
{"formula": "Ag2HgGeTe3S", "space_group": "Cm", "property": "point defect", "of": {"defect": "S vacancy"}, "method": {"name": "r²SCAN+rVV10 supercell at one k-point, searched from several starting structures in PBEsol, corrected for its size, and set against HSE06's band edges", "program": "VASP 6.6.1, with our DFT code for the band edges and the permittivity, and pydefect 0.10.1 for the correction", "known_error": "Seven anion vacancies' levels were 0.6 eV from measured ones on average; formation energies were 0.5 eV off for Schottky and Frenkel pairs, nearly all in halides, and a like calculation of neutral oxygen vacancies was 0.8 eV off."}, "notes": ["The remaining notes are on the crystal's structure and ground state.", "r²SCAN+rVV10 puts Cu's and Ag's filled d levels too high, so such a compound's gap is typically 0.6 to 1.1 eV too narrow, and can close."], "caution": "Some of these results are doubtful; see the notes after them.", "structure": {"cell": {"a": 8.753, "b": 8.765, "c": 7.413, "beta": 125.43}, "sites": [["Ag", "4b", 0, 0.217, 0], ["Hg", "2a", 0.4256, 0, 0.5103], ["Ge", "2a", 0.9636, 0, 0.5453], ["Te", "2a", 0.3332, 0, 0.8138], ["Te", "4b", 0.3771, 0.2689, 0.2792], ["S", "2a", 0.8436, 0, 0.7389]], "relaxed_in": "r²SCAN+rVV10", "starting_structure": "a calculated one from the Open Quantum Materials Database"}, "values": {"host_band_gap_eV": 0.75, "stable_charges": [0], "further_charges_may_be_stable": true, "transition_levels": [], "formation_energy_with_fermi_level_at_valence_band_top_eV": {"0": 1.13}, "formation_energy_with_fermi_level_in_mid_gap_eV": 1.13, "growth_for_these_energies": {"favours_the_defect": "most", "chemical_potentials_from_elements_at_0_K_eV": {"S": -0.59}, "in_equilibrium_with": ["the phases into which the crystal would decompose, in its place", "solid GeS₂ from the Materials Project", "solid Hg₂GeTe₄ (structure by analogy)", "solid GeTe from Alexandria", "solid HgTe from the Materials Project"]}, "opposite_growth": {"chemical_potentials_from_elements_at_0_K_eV": {"S": -0.47}, "in_equilibrium_with": ["the phases into which the crystal would decompose, in its place", "elemental Te", "solid GeS₂ from the Materials Project", "solid Hg₂GeTe₄ (structure by analogy)", "solid HgTe from the Materials Project"], "adds_to_formation_energy_eV": 0.12}}, "ground_state": {"method": "r²SCAN+rVV10", "program": "our DFT code", "energy_above_hull_meV_per_atom": 37, "magnetic_order": "none"}, "notes_on_the_results": {"notes": ["Charges from +2 to 0 were calculated, in a supercell of 48 atoms whose images lie 11.5 Å apart. There, at one mean-value k-point, away from Γ, VASP relaxed six defect structures with PBEsol, and then, with r²SCAN+rVV10, the best at each charge that the defect held. A relaxation stops, often at its first step in the second functional, once it is predicted to gain under 4 meV more in the first or 8 meV in the second, and that gain is counted. One that runs out of steps may have up to 50 meV left. The size correction (after Kumagai and Oba) uses a static permittivity taken as 12.2 to 16.4 by axis. In our DFT code's perturbation theory with r²SCAN a polar vibration is too near zero in frequency to fix the permittivity, and that vibration is taken as real and very soft. That functional gives this crystal a direct gap of only 0.36 eV, so the permittivity is a rough one, from a coarse k-mesh that avoids the points of high symmetry.", "Aligned by the mean electrostatic potential, HSE06's valence-band top lies 0.29 eV below r²SCAN+rVV10's, and its conduction-band bottom 0.12 eV above r²SCAN+rVV10's, whose gap is 0.34 eV with the supercell's settings. These values leave out spin–orbit coupling, which narrows the ground state's gap by 0.10 eV. Unless it is said below, a deep level stays put while those edges move, so its depth changes by that edge's shift.", "The defect is neutral at every Fermi level, with no level in the gap.", "At a charge of 0, its nearest Ge (at first 2.22 Å away) moves about 0.45 Å inwards, and its 2 nearest Ag (at first 2.48 Å away) move by 0.5 to 0.7 Å outwards.", "These energies put the crystal 37 meV per atom above its competing phases of other formulas, so it is taken as level with them, which narrows the chemical potentials' range or fixes them.", "No run was made at a negative charge, since the search stops where PBEsol shows no level of the defect's own for more electrons, so such a state isn't ruled out."]}, "run_times": {"this_property": ["Our DFT code, r²SCAN single point, 2 runs (8 atoms): 8 s (36 k-points) and 23 s (180 k-points) on 4 vCPUs (AMD EPYC).", "Our DFT code, r²SCAN single point with band energies (8 atoms, 100 k-points, bands at 171 k-points): 14 s on 16 vCPUs (AMD EPYC).", "Our DFT code, r²SCAN single point with band energies (8 atoms, 100 k-points, bands at 23 k-points): 23 s on 4 vCPUs (AMD EPYC).", "Our DFT code, HSE06 single point with band energies (8 atoms, 75 k-points, bands at 3 k-points): 2.3 min on 16 vCPUs (AMD EPYC).", "Our DFT code, HSE06 single point (8 atoms, 75 k-points): 2.1 min on 16 vCPUs (AMD EPYC).", "Our DFT code, r²SCAN single point with band energies (8 atoms, 75 k-points, bands at 4 k-points): 13 s on 4 vCPUs (AMD EPYC).", "Our DFT code, r²SCAN DFPT permittivity and Born charges with their ground state (8 atoms, 32 k-points): 2.4 min on 16 vCPUs (AMD EPYC).", "Our DFT code, r²SCAN DFPT Γ-point phonons with their ground state (8 atoms, 32 k-points): 11 min on 16 vCPUs (AMD EPYC).", "pydefect, finite-size charge corrections, 3 runs: 3 s each on 4 vCPUs (AMD EPYC), summing to 9 s.", "Its runs, timed or not, include those on the perfect crystal, and any on an element, but not those behind its hull of competing phases."]}}